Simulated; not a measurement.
{"formula": "Nb2Si2O8(SO4)", "space_group": "Cc", "property": "band gap under pressure", "method": {"name": "r²SCAN, from cells of slightly less and more volume with the shape and atoms relaxed, at 0 K", "program": "dft", "known_error": "In our tests of r²SCAN on nine mostly stiff crystals without moments, the gap's dE/d ln V was on average 1.0 eV from the measured one and its dE/dP 7 meV per GPa, though a soft crystal's error per GPa can be many times that."}, "notes": ["The remaining notes are on the crystal's structure and ground state.", "In a wide-gap oxide of Ti, V, Nb, Ta, Mo or W, the gap in r²SCAN is typically 0 to 15% below the measured edge of absorption, by our tests."], "values": {"gap_slope_with_pressure_meV_per_GPa": 28.4, "gap_slope_with_log_volume_eV": -1.63, "least_direct_gap_slope_with_log_volume_eV": -1.73, "hydrostatic_bulk_modulus_GPa": 57.3}, "structure": {"cell": {"a": 15.338, "b": 8.8, "c": 9.1, "beta": 125.23}, "sites": [["Nb", "4a", 0, 0.233, 0], ["Nb", "4a", 0.2248, 0.2521, 0.6648], ["Si", "4a", 0.1117, 0.0326, 0.8315], ["Si", "4a", 0.2487, 0.3897, 0.3346], ["S", "4a", 0.4676, 0.1054, 0.8338], ["O", "4a", 0.0338, 0.1399, 0.8559], ["O", "4a", 0.031, 0.0678, 0.1514], ["O", "4a", 0.0646, 0.3324, 0.4955], ["O", "4a", 0.1374, 0.3239, 0.1627], ["O", "4a", 0.1803, 0.0788, 0.5012], ["O", "4a", 0.1839, 0.1389, 0.7979], ["O", "4a", 0.2534, 0.3614, 0.5148], ["O", "4a", 0.2533, 0.4292, 0.8053], ["O", "4a", 0.3495, 0.3054, 0.3564], ["O", "4a", 0.3775, 0.18, 0.8263], ["O", "4a", 0.4591, 0.0585, 0.3513], ["O", "4a", 0.4604, 0.1354, 0.6701]], "relaxed_in": "r²SCAN", "starting_structure": "a calculated one from the Materials Project"}, "ground_state": {"method": "r²SCAN", "program": "dft", "energy_above_hull_meV_per_atom": 0, "band_gap_eV": 3.72, "magnetic_order": "none"}, "notes_on_the_results": {"notes": ["With 2% less and more volume (steps of 0.02 in ln V), and the shape and atoms relaxed, the pressure changes by +0.99 and −1.30 GPa, which is a bulk modulus of 57.3 GPa. Each 1% of volume changes a by −0.04%, b by 0.02% and c by 0.56%, and the angles too.", "The r²SCAN gap changes by +31 meV when squeezed and by −34 meV when stretched, so dE/d ln V is −1.63 eV and dE/dP is 28.4 meV per GPa.", "The least direct gap changes by +30 meV when squeezed and by −39 meV when stretched, so its dE/d ln V is −1.73 eV and its dE/dP is 30.1 meV per GPa."]}, "run_times": {"this_property": ["r²SCAN relaxation in a fixed cell, 7 runs (34 atoms, 72 k-points): from 63 s (6 steps) to 79 s (7 steps) on 16 vCPUs (AMD EPYC), summing to 8.0 min.", "r²SCAN single point with band energies, 3 runs (34 atoms, 3×3×3 k-mesh, bands at 37 k-points): 23 to 27 s each on 16 vCPUs (AMD EPYC), summing to 73 s.", "Together these used 2.5 vCPU-hours."]}}